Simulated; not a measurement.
{"formula": "Cd5SeS4", "space_group": "R3m", "property": "self-trapping of a carrier as a small polaron", "of": {"carrier": "electron"}, "method": {"name": "r²SCAN+rVV10 supercell at one k-point, searched from several distortions in PBEsol, with the carrier's self-interaction avoided by taking its energy from an orbital of the distorted, neutral cell and its forces from a run with a twentieth of it", "program": "VASP 6.6.1, with our DFT code for the permittivities", "known_error": "In 34 cases in oxides and halides, of which only three were free holes, it agreed with measurement on whether a carrier traps itself."}, "notes": ["Only a few of the crystal's bonds and sites were distorted, so a trap elsewhere isn't ruled out.", "The remaining notes are on the crystal's structure and ground state.", "The gap in r²SCAN+rVV10 is typically 20 to 30% too narrow, by our tests."], "caution": "Some of these results are doubtful; see the notes after them.", "structure": {"cell": {"a": 4.171, "c": 51.133}, "sites": [["Cd", "3a", 0, 0, 0], ["Cd", "3a", 0, 0, 0.1965], ["Cd", "3a", 0, 0, 0.3987], ["Cd", "3a", 0, 0, 0.5955], ["Cd", "3a", 0, 0, 0.7976], ["Se", "3a", 0, 0, 0.6471], ["S", "3a", 0, 0, 0.0494], ["S", "3a", 0, 0, 0.2461], ["S", "3a", 0, 0, 0.4483], ["S", "3a", 0, 0, 0.8472]], "relaxed_in": "r²SCAN+rVV10", "starting_structure": "a calculated one from the Alexandria database"}, "values": {"trapping_energy_eV": 0.0}, "ground_state": {"method": "r²SCAN+rVV10", "program": "our DFT code", "energy_above_hull_meV_per_atom": 7, "magnetic_order": "none"}, "notes_on_the_results": {"notes": ["The supercell has 70 atoms, and its images lie 11.0 Å apart. In that cell, at one k-point, VASP relaxed four starting distortions with PBEsol, in which none bound the electron, and then the likeliest of them with r²SCAN+rVV10. In r²SCAN+rVV10, at that k-point, the undistorted cell's lowest empty orbital is 48% on S, 44% on Cd and 8% on Se, counting only what lies within spheres about the atoms, which would miss much of it if it is s-like.", "No self-trapped electron was found. From the likeliest starting structure it spread through the cell in both functionals, even when the forces that it exerts on the atoms were artificially increased. So the trapping energy is given as 0. A large polaron, wider than the cell, isn't ruled out.", "A starting distortion around a single atom was calculated for Cd, and for no other element. A lower state may have been missed, since the starting structures covered three of the five sites of Cd."]}, "run_times": {"this_property": ["Our DFT code, r²SCAN single point, 2 runs (10 atoms): 5 s (49 k-points) and 12 s (196 k-points) on 4 vCPUs (Intel Xeon).", "Our DFT code, r²SCAN single point with band energies, 2 runs (10 atoms, 49 k-points): 16 s (bands at 28 k-points) and 26 s (bands at 3 k-points) on 4 vCPUs (Intel Xeon).", "Our DFT code, r²SCAN DFPT Γ-point phonons, permittivity and Born charges with their ground state (10 atoms, 121 k-points, 864-point k-mesh for the field's response in a reduced basis): 24 min on 16 vCPUs (Intel Xeon)."]}}